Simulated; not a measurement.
{"formula": "Sb2Se3", "space_group": "Pnma", "property": "shifts of the vibrations at Γ with pressure", "method": {"name": "harmonic modes at Γ, from force constants by displacements in r²SCAN+rVV10, in cells with 2% less and more volume, with the shape and atoms relaxed", "program": "The DFT code, with our own scripts for the modes and their slopes", "known_error": "In our tests on 14 insulators without moments, half of 62 measured slopes, all under 10 cm⁻¹ per GPa, were met within 0.4, and nine in ten within 1.1."}, "notes": ["A Grüneisen parameter is −d ln ν/d ln V, and a slope is that times the frequency over the bulk modulus, both at zero pressure and 0 K.", "Under 50 cm⁻¹ neither a Grüneisen parameter nor a slope counts as a value, since a small error in the forces can change them much.", "In our tests, two codes' Grüneisen parameters differed by up to 0.15 for lines above 170 cm⁻¹, and mostly by up to 0.4 for those from 90 to 150, and none under 90 was compared. For a line near 90 cm⁻¹ that pressure softens fast, they were −5.9 and −4.4.", "Polar modes are taken at their transverse frequencies.", "The values leave out spin–orbit coupling.", "The remaining notes are on the crystal's structure and ground state.", "Without spin–orbit coupling, a narrow gap in r²SCAN+rVV10 of a compound of Sb, Te, Hg or Tl can be too wide as well as too narrow."], "caution": "Some of these results are doubtful; see the notes after them.", "values": {"highest_mode_slope_cm-1_per_GPa": -1.2, "highest_mode_gruneisen_parameter": -0.12, "least_gruneisen_parameter_of_modes_from_50_cm-1": -0.59, "modes": [{"frequency_cm-1": 18, "symmetry": "Au", "allowed_in": "neither Raman nor infrared", "gruneisen_parameter": null, "slope_cm-1_per_GPa": null, "kinetic_energy_and_motion": "Sb 58%, Se 42%"}, {"frequency_cm-1": 29, "symmetry": "B3u", "allowed_in": "infrared", "gruneisen_parameter": null, "slope_cm-1_per_GPa": null, "kinetic_energy_and_motion": "Sb 54%, Se 46%"}, {"frequency_cm-1": 36, "symmetry": "B1u", "allowed_in": "infrared", "gruneisen_parameter": null, "slope_cm-1_per_GPa": null, "kinetic_energy_and_motion": "Sb 53%, Se 47%"}, {"frequency_cm-1": 40, "symmetry": "B2g", "allowed_in": "Raman", "gruneisen_parameter": null, "slope_cm-1_per_GPa": null, "kinetic_energy_and_motion": "Sb 71%, Se 29%"}, {"frequency_cm-1": 42, "symmetry": "B1g", "allowed_in": "Raman", "gruneisen_parameter": null, "slope_cm-1_per_GPa": null, "kinetic_energy_and_motion": "Sb 90%"}, {"frequency_cm-1": 44, "symmetry": "B3g", "allowed_in": "Raman", "gruneisen_parameter": null, "slope_cm-1_per_GPa": null, "kinetic_energy_and_motion": "Sb 88%"}, {"frequency_cm-1": 44, "symmetry": "Ag", "allowed_in": "Raman", "gruneisen_parameter": null, "slope_cm-1_per_GPa": null, "kinetic_energy_and_motion": "Sb 75%, Se 25%"}, {"frequency_cm-1": 49, "symmetry": "B2u", "allowed_in": "infrared", "gruneisen_parameter": null, "slope_cm-1_per_GPa": null, "kinetic_energy_and_motion": "Sb 81%, Se 19%"}, {"frequency_cm-1": 50, "symmetry": "Au", "allowed_in": "neither Raman nor infrared", "gruneisen_parameter": null, "slope_cm-1_per_GPa": null, "kinetic_energy_and_motion": "Sb 80%, Se 20%"}, {"frequency_cm-1": 52, "symmetry": "B1u", "allowed_in": "infrared", "gruneisen_parameter": 3.1, "slope_cm-1_per_GPa": 6.8, "kinetic_energy_and_motion": "Se 56%, Sb 44%"}, {"frequency_cm-1": 53, "symmetry": "B3u", "allowed_in": "infrared", "gruneisen_parameter": 0.9, "slope_cm-1_per_GPa": 1.9, "kinetic_energy_and_motion": "Se 51%, Sb 49%"}, {"frequency_cm-1": 54, "symmetry": "B1g", "allowed_in": "Raman", "gruneisen_parameter": 1.5, "slope_cm-1_per_GPa": 3.3, "kinetic_energy_and_motion": "Sb 74%, Se 26%"}, {"frequency_cm-1": 54, "symmetry": "B3g", "allowed_in": "Raman", "gruneisen_parameter": 1.7, "slope_cm-1_per_GPa": 3.9, "kinetic_energy_and_motion": "Sb 75%, Se 25%"}, {"frequency_cm-1": 60, "symmetry": "B3u", "allowed_in": "infrared", "gruneisen_parameter": 1.6, "slope_cm-1_per_GPa": 4.0, "kinetic_energy_and_motion": "Sb 61%, Se 39%"}, {"frequency_cm-1": 62, "symmetry": "Ag", "allowed_in": "Raman", "gruneisen_parameter": 1.0, "slope_cm-1_per_GPa": 2.6, "kinetic_energy_and_motion": "Sb 64%, Se 36%"}, {"frequency_cm-1": 63, "symmetry": "B1u", "allowed_in": "infrared", "gruneisen_parameter": -0.3, "slope_cm-1_per_GPa": -0.8, "kinetic_energy_and_motion": "Sb 58%, Se 42%"}, {"frequency_cm-1": 72, "symmetry": "B2g", "allowed_in": "Raman", "gruneisen_parameter": 1.7, "slope_cm-1_per_GPa": 5.2, "kinetic_energy_and_motion": "Sb 55%, Se 45%"}, {"frequency_cm-1": 82, "symmetry": "B2u", "allowed_in": "infrared", "gruneisen_parameter": 1.0, "slope_cm-1_per_GPa": 3.5, "kinetic_energy_and_motion": "Se 61%, Sb 39%; stretches Sb–Se"}, {"frequency_cm-1": 84, "symmetry": "Ag", "allowed_in": "Raman", "gruneisen_parameter": 0.0, "slope_cm-1_per_GPa": -0.1, "kinetic_energy_and_motion": "Sb 53%, Se 47%"}, {"frequency_cm-1": 87, "symmetry": "Au", "allowed_in": "neither Raman nor infrared", "gruneisen_parameter": 1.5, "slope_cm-1_per_GPa": 5.4, "kinetic_energy_and_motion": "Se 67%, Sb 33%; stretches Sb–Se"}, {"frequency_cm-1": 90, "symmetry": "B2g", "allowed_in": "Raman", "gruneisen_parameter": 0.3, "slope_cm-1_per_GPa": 1.1, "kinetic_energy_and_motion": "Sb 52%, Se 48%"}, {"frequency_cm-1": 90, "symmetry": "B1u", "allowed_in": "infrared", "gruneisen_parameter": 1.2, "slope_cm-1_per_GPa": 4.6, "kinetic_energy_and_motion": "Se 58%, Sb 42%"}, {"frequency_cm-1": 91, "symmetry": "B3u", "allowed_in": "infrared", "gruneisen_parameter": 1.4, "slope_cm-1_per_GPa": 5.3, "kinetic_energy_and_motion": "Se 70%, Sb 30%"}, {"frequency_cm-1": 98, "symmetry": "Ag", "allowed_in": "Raman", "gruneisen_parameter": 2.1, "slope_cm-1_per_GPa": 8.7, "kinetic_energy_and_motion": "Se 58%, Sb 42%"}, {"frequency_cm-1": 99, "symmetry": "B2g", "allowed_in": "Raman", "gruneisen_parameter": 0.9, "slope_cm-1_per_GPa": 3.8, "kinetic_energy_and_motion": "Sb 55%, Se 45%"}, {"frequency_cm-1": 102, "symmetry": "B2g", "allowed_in": "Raman", "gruneisen_parameter": 2.2, "slope_cm-1_per_GPa": 9.3, "kinetic_energy_and_motion": "Se 74%, Sb 26%"}, {"frequency_cm-1": 103, "symmetry": "Ag", "allowed_in": "Raman", "gruneisen_parameter": 0.8, "slope_cm-1_per_GPa": 3.4, "kinetic_energy_and_motion": "Se 67%, Sb 33%"}, {"frequency_cm-1": 110, "symmetry": "B1g", "allowed_in": "Raman", "gruneisen_parameter": 0.6, "slope_cm-1_per_GPa": 2.8, "kinetic_energy_and_motion": "Se 98%"}, {"frequency_cm-1": 113, "symmetry": "B3g", "allowed_in": "Raman", "gruneisen_parameter": 0.7, "slope_cm-1_per_GPa": 3.3, "kinetic_energy_and_motion": "Se 98%; stretches Sb–Se"}, {"frequency_cm-1": 116, "symmetry": "Ag", "allowed_in": "Raman", "gruneisen_parameter": 1.0, "slope_cm-1_per_GPa": 4.9, "kinetic_energy_and_motion": "Se 96%"}, {"frequency_cm-1": 117, "symmetry": "B2g", "allowed_in": "Raman", "gruneisen_parameter": 1.1, "slope_cm-1_per_GPa": 5.2, "kinetic_energy_and_motion": "Se 95%"}, {"frequency_cm-1": 125, "symmetry": "Au", "allowed_in": "neither Raman nor infrared", "gruneisen_parameter": 0.7, "slope_cm-1_per_GPa": 3.5, "kinetic_energy_and_motion": "Se 98%"}, {"frequency_cm-1": 126, "symmetry": "B2u", "allowed_in": "infrared", "gruneisen_parameter": 0.7, "slope_cm-1_per_GPa": 3.7, "kinetic_energy_and_motion": "Se 98%"}, {"frequency_cm-1": 129, "symmetry": "B3g", "allowed_in": "Raman", "gruneisen_parameter": 0.6, "slope_cm-1_per_GPa": 3.1, "kinetic_energy_and_motion": "Se 87%; stretches Sb–Se"}, {"frequency_cm-1": 130, "symmetry": "B1g", "allowed_in": "Raman", "gruneisen_parameter": 0.6, "slope_cm-1_per_GPa": 3.4, "kinetic_energy_and_motion": "Se 89%; stretches Sb–Se"}, {"frequency_cm-1": 131, "symmetry": "B1u", "allowed_in": "infrared", "gruneisen_parameter": 0.4, "slope_cm-1_per_GPa": 2.1, "kinetic_energy_and_motion": "Se 89%"}, {"frequency_cm-1": 133, "symmetry": "B3u", "allowed_in": "infrared", "gruneisen_parameter": 0.3, "slope_cm-1_per_GPa": 1.9, "kinetic_energy_and_motion": "Se 89%"}, {"frequency_cm-1": 149, "symmetry": "Au", "allowed_in": "neither Raman nor infrared", "gruneisen_parameter": 0.1, "slope_cm-1_per_GPa": 0.8, "kinetic_energy_and_motion": "Se 72%, Sb 28%; stretches Sb–Se"}, {"frequency_cm-1": 150, "symmetry": "B2u", "allowed_in": "infrared", "gruneisen_parameter": 0.2, "slope_cm-1_per_GPa": 1.3, "kinetic_energy_and_motion": "Se 73%, Sb 27%; stretches Sb–Se"}, {"frequency_cm-1": 152, "symmetry": "B1g", "allowed_in": "Raman", "gruneisen_parameter": 0.2, "slope_cm-1_per_GPa": 1.1, "kinetic_energy_and_motion": "Se 77%, Sb 23%; stretches Sb–Se"}, {"frequency_cm-1": 153, "symmetry": "B3g", "allowed_in": "Raman", "gruneisen_parameter": 0.2, "slope_cm-1_per_GPa": 1.5, "kinetic_energy_and_motion": "Se 78%, Sb 22%; stretches Sb–Se"}, {"frequency_cm-1": 161, "symmetry": "B1u", "allowed_in": "infrared", "gruneisen_parameter": 0.0, "slope_cm-1_per_GPa": 0.2, "kinetic_energy_and_motion": "Se 86%; stretches Sb–Se"}, {"frequency_cm-1": 163, "symmetry": "B3u", "allowed_in": "infrared", "gruneisen_parameter": 0.3, "slope_cm-1_per_GPa": 1.8, "kinetic_energy_and_motion": "Se 85%, Sb 15%; stretches Sb–Se"}, {"frequency_cm-1": 173, "symmetry": "B2g", "allowed_in": "Raman", "gruneisen_parameter": 0.32, "slope_cm-1_per_GPa": 2.3, "kinetic_energy_and_motion": "Se 71%, Sb 29%; stretches Sb–Se"}, {"frequency_cm-1": 175, "symmetry": "Ag", "allowed_in": "Raman", "gruneisen_parameter": 0.53, "slope_cm-1_per_GPa": 3.9, "kinetic_energy_and_motion": "Se 69%, Sb 31%; stretches Sb–Se"}, {"frequency_cm-1": 185, "symmetry": "Ag", "allowed_in": "Raman", "gruneisen_parameter": -0.59, "slope_cm-1_per_GPa": -4.6, "kinetic_energy_and_motion": "Se 75%, Sb 25%; stretches Sb–Se"}, {"frequency_cm-1": 186, "symmetry": "B1u", "allowed_in": "infrared", "gruneisen_parameter": 0.06, "slope_cm-1_per_GPa": 0.5, "kinetic_energy_and_motion": "Se 51%, Sb 49%; stretches Sb–Se"}, {"frequency_cm-1": 186, "symmetry": "B3u", "allowed_in": "infrared", "gruneisen_parameter": -0.09, "slope_cm-1_per_GPa": -0.7, "kinetic_energy_and_motion": "Se 52%, Sb 48%; stretches Sb–Se"}, {"frequency_cm-1": 191, "symmetry": "B2g", "allowed_in": "Raman", "gruneisen_parameter": -0.38, "slope_cm-1_per_GPa": -3.0, "kinetic_energy_and_motion": "Se 74%, Sb 26%; stretches Sb–Se"}, {"frequency_cm-1": 195, "symmetry": "Ag", "allowed_in": "Raman", "gruneisen_parameter": -0.24, "slope_cm-1_per_GPa": -1.9, "kinetic_energy_and_motion": "Se 68%, Sb 32%; stretches Sb–Se"}, {"frequency_cm-1": 203, "symmetry": "B1u", "allowed_in": "infrared", "gruneisen_parameter": -0.21, "slope_cm-1_per_GPa": -1.8, "kinetic_energy_and_motion": "Se 64%, Sb 36%; stretches Sb–Se"}, {"frequency_cm-1": 206, "symmetry": "B2g", "allowed_in": "Raman", "gruneisen_parameter": -0.09, "slope_cm-1_per_GPa": -0.8, "kinetic_energy_and_motion": "Se 61%, Sb 39%; stretches Sb–Se"}, {"frequency_cm-1": 209, "symmetry": "B3u", "allowed_in": "infrared", "gruneisen_parameter": -0.11, "slope_cm-1_per_GPa": -1.0, "kinetic_energy_and_motion": "Se 64%, Sb 36%; stretches Sb–Se"}, {"frequency_cm-1": 213, "symmetry": "B2g", "allowed_in": "Raman", "gruneisen_parameter": -0.09, "slope_cm-1_per_GPa": -0.8, "kinetic_energy_and_motion": "Se 59%, Sb 41%; stretches Sb–Se"}, {"frequency_cm-1": 213, "symmetry": "Ag", "allowed_in": "Raman", "gruneisen_parameter": -0.1, "slope_cm-1_per_GPa": -0.9, "kinetic_energy_and_motion": "Se 58%, Sb 42%; stretches Sb–Se"}, {"frequency_cm-1": 224, "symmetry": "B3u", "allowed_in": "infrared", "gruneisen_parameter": -0.24, "slope_cm-1_per_GPa": -2.2, "kinetic_energy_and_motion": "Se 56%, Sb 44%; stretches Sb–Se"}, {"frequency_cm-1": 230, "symmetry": "B1u", "allowed_in": "infrared", "gruneisen_parameter": -0.12, "slope_cm-1_per_GPa": -1.2, "kinetic_energy_and_motion": "Se 58%, Sb 42%; stretches Sb–Se"}], "bulk_modulus_GPa": 24, "percent_change_of_axes_for_1_percent_of_volume": {"a": 0.61, "b": 0.08, "c": 0.3}}, "measured": ["The measured highest Raman-active phonon that isn't an LO mode is 213 cm⁻¹, at 300 K, by Raman spectroscopy, on a single crystal (Kong et al., arXiv:1411.4533, 2014).", "A measured frequency includes anharmonicity, which a harmonic one leaves out, and a mode that the measurement doesn't see can lie higher.", "Measured: bulk modulus 32.7 GPa (powder, pressure-volume equation of state).", "Measured: bulk modulus 30 GPa (powder, pressure-volume equation of state)."], "structure": {"cell": {"a": 12.011, "b": 3.989, "c": 11.603}, "sites": [["Sb", "4c", 0.0302, 0.25, 0.1709], ["Sb", "4c", 0.3552, 0.25, 0.9615], ["Se", "4c", 0.0531, 0.25, 0.6287], ["Se", "4c", 0.2104, 0.25, 0.306], ["Se", "4c", 0.3721, 0.25, 0.5542]], "relaxed_in": "r²SCAN+rVV10", "starting_structure": "a measured one from the Crystallography Open Database"}, "ground_state": {"method": "r²SCAN+rVV10", "program": "dft", "energy_above_hull_meV_per_atom": 0, "magnetic_order": "none"}, "notes_on_the_results": {"notes": ["The lowest frequency is too near zero to tell whether the crystal would distort, since for such a vibration a real one under 20 cm⁻¹ can't be told from an imaginary one.", "A separate calculation of its harmonic spectrum, by frozen waves, found no imaginary mode at its own wavevectors."]}, "run_times": {"this_property": ["r²SCAN+rVV10 relaxation in a fixed cell, 6 runs (20 atoms, 84 k-points): from 26 s (3 steps) to 56 s (6 steps) on 16 vCPUs (AMD EPYC), summing to 4.0 min.", "r²SCAN+rVV10 finite-difference Γ-point phonons with their ground state, 4 runs (20 atoms): from 3.6 min (40 k-points) to 17 min (162 k-points) on 16 vCPUs (AMD EPYC), summing to 50 min.", "Together these used 14 vCPU-hours."]}}